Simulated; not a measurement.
{"formula": "InAsO4·H2O", "space_group": "P-1", "property": "large polarons", "method": {"name": "r²SCAN, by Fröhlich's model and Feynman's solution of it, from the band masses, the Born charges and the vibrations at Γ", "program": "dft", "known_error": "In our tests on six simple semiconductors and halides, the electrons' coupling lay within 20% of the value that follows from measurements in five (listed by Devreese, arXiv:cond-mat/0004497) and was half of it in CuCl (whose measured phonon we took from memory), and holes, edges of d or f bands and compounds of Pb, Bi or Po weren't tested."}, "notes": ["Spin–orbit coupling is left out. Where an edge is made of the levels of In or As, other than s levels, it can change that carrier's mass severalfold, and the other values change with the mass.", "Masses are in electron masses, at the polar phonons' energy from each band edge, and α is the Fröhlich coupling. The model leaves out short-range forces, which can trap a carrier whatever its α.", "Here k is in the reciprocal vectors of the cell that is given.", "The remaining notes are on the crystal's structure and ground state.", "The gap in r²SCAN is typically 20 to 30% too narrow, by our tests."], "values": {"electron_frohlich_coupling": 1.91, "electron_polaron_binding_meV": 117, "electron_polaron_mass_m_e": 0.56, "hole_frohlich_coupling": 6.39, "hole_polaron_binding_meV": null, "hole_polaron_mass_m_e": null, "mean_longitudinal_polar_phonon_meV": 59}, "structure": {"cell": {"a": 5.522, "b": 5.707, "c": 6.715, "alpha": 98.67, "beta": 94.57, "gamma": 107.32}, "sites": [["In", "2i", 0.1328, 0.2271, 0.219], ["H", "2i", 0.3927, 0.8622, 0.2608], ["H", "2i", 0.428, 0.8834, 0.7905], ["As", "2i", 0.2367, 0.3795, 0.7432], ["O", "2i", 0.0557, 0.262, 0.5194], ["O", "2i", 0.1453, 0.1522, 0.889], ["O", "2i", 0.1831, 0.6417, 0.8548], ["O", "2i", 0.4177, 0.0416, 0.2703], ["O", "2i", 0.4459, 0.5661, 0.2607]], "relaxed_in": "r²SCAN", "starting_structure": "a measured one from the Crystallography Open Database"}, "ground_state": {"method": "r²SCAN", "program": "dft", "energy_above_hull_meV_per_atom": 0, "magnetic_order": "none"}, "notes_on_the_results": {"notes": ["ε∞ is 3.12 and ε₀ is 7.91, and 1/ε∞ − 1/ε₀, as a mean over directions, is 0.193. The longitudinal polar modes that screen most lie between 21 and 117 meV. One mean stands for them only roughly.", "Electrons, at Γ: the conductivity mass is 0.38, and α uses ⟨√m⟩² = 0.38. Summed over the polar modes, α is 1.91, and with a mean phonon of 59 meV the length √(ħ/2mω) is 13.0 Å. The polaron is bound by 117 meV, and its mass is 0.56.", "Holes, at the zone-boundary point k = (0.5, 0, −0.5): the conductivity mass is 4.3, and α uses ⟨√m⟩² = 4.3. Summed over the polar modes, α is 6.39, and with a mean phonon of 60 meV the length √(ħ/2mω) is 3.8 Å. The polaron is bound by 432 meV, and its mass is 56. With the band's anisotropy, the coupling adds to the polaron's mass, to first order, as α = 8.12 would in a round band. By direction and band, the masses run from about 1.8 to 11 or more, so one mass stands for them only roughly. The polaron's binding and mass count as no value, since so strongly coupled a carrier may well trap itself and hop, which a large polaron's model doesn't describe.", "Each band within 0.12 eV of an edge is calculated out to 0.4 Å⁻¹ from it, and interpolated smoothly between the calculated directions. The conductivity mass is from the carriers' mean squared speed in those bands, by Boltzmann's weights. Their kT is set to two fifths of the phonons' energy, so that a parabolic band's current would be carried at that energy.", "For the coupling and the range of masses, a band is taken as a parabola in each direction, which understates α and the polaron's mass where it flattens further out. Where it doesn't reach the phonons' energy, the parabola is fitted where it comes nearest to that, and is rough. In the coupling, a split-off band counts by its Boltzmann factor at 300 K, or is left out if it's over 0.04 eV away and flat in some direction. A polaron's mass is the conductivity mass times the factor that Feynman's whole solution gives for the ellipsoid that best fits its band."]}, "run_times": {"this_property": ["r²SCAN DFPT Γ-point phonons, permittivity and Born charges with their ground state (18 atoms, 48 k-points, further k-points of its own for the field's response): 37 s on 16 vCPUs (AMD EPYC).", "r²SCAN single point with band energies, 2 runs (18 atoms, 48 k-points, bands at 189 k-points): 11 to 12 s each on 16 vCPUs (AMD EPYC).", "Together these used 16 vCPU-minutes."]}}